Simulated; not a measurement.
{"formula": "PbSe", "space_group": "Fm-3m", "property": "point defect", "of": {"defect": "interstitial Pb"}, "method": {"name": "DD-RSH-CAM supercell at one k-point, with the atoms relaxed from where r²SCAN+rVV10 left them after a search in PBEsol, and corrected for its size, with r²SCAN+rVV10's changes of energy in a larger supercell of 128 atoms", "program": "VASP 6.6.1, with our DFT code for the band gap and the permittivities, and pydefect 0.10.1 for the correction", "known_error": "This sort of defect wasn't checked systematically, but donors' levels deeper than 0.1 eV were 0.4 eV from measured ones on average, and anion vacancies' 0.2 eV; those tests had no larger supercell and no relaxation in the hybrid."}, "notes": ["Only the nearest neighbours are listed, so longer bonds may be left out.", "A shallow level's depth isn't the hybrid's own, since the model takes its mass and permittivity from the study in r²SCAN.", "The remaining notes are on the crystal's structure and ground state.", "Without spin–orbit coupling, the gap in r²SCAN+rVV10 of a compound of Pb, Bi or Po can be far wider than the real one, as it is in PbTe and Bi₂Te₃.", "With spin–orbit coupling a gap in r²SCAN+rVV10 is usually too narrow, so it needn't be nearer the real one than the gap without."], "caution": "Some of these results are doubtful; see the notes after them.", "values": {"host_band_gap_eV": 0.53, "stable_charges": [2, 1, 0], "further_charges_may_be_stable": true, "transition_levels": [{"charges": "+2/+1", "above_valence_band_eV": 0.53, "below_conduction_band_eV": 0.0, "kind": "shallow donor"}, {"charges": "+1/0", "above_valence_band_eV": 0.53, "below_conduction_band_eV": 0.0, "kind": "shallow donor"}]}, "structure": {"cell": {"a": 6.14}, "sites": [["Pb", "4a", 0, 0, 0], ["Se", "4b", 0.5, 0.5, 0.5]], "relaxed_in": "r²SCAN+rVV10", "starting_structure": "a measured one from the Crystallography Open Database"}, "ground_state": {"method": "r²SCAN+rVV10", "program": "our DFT code", "energy_above_hull_meV_per_atom": 0, "magnetic_order": "none"}, "notes_on_the_results": {"notes": ["Charges from +4 to 0 were calculated, in a supercell of 54 atoms whose images lie 13.0 Å apart. There, at one mean-value k-point, away from Γ, VASP relaxed five defect structures with PBEsol, and then, with r²SCAN+rVV10, the best at each charge that the defect held. A relaxation stops, often at its first step in the second functional, once it is predicted to gain under 4 meV more in the first or 8 meV in the second, and that gain is counted. One that runs out of steps may have up to 50 meV left. The size correction (after Kumagai and Oba) uses a static permittivity of over 200.", "VASP then relaxed the perfect cell and three of the defect's structures in DD-RSH-CAM, on the same lattice but without dispersion forces. The perfect cell's atoms hardly moved. The valence-band top is the perfect cell's highest level, moved by r²SCAN's step from its k-point to the true top, and the gap of 0.5 eV is DD-RSH-CAM's by our DFT code. Spin–orbit coupling is left out, and may narrow that gap by up to about 1 eV. DD-RSH-CAM's share of exact exchange falls from 100% at short range to 6% at long range, which is the inverse of the crystal's electronic permittivity, and is half way between at 0.4 Å.", "With r²SCAN+rVV10, VASP also relaxed the states that are stable or nearly so in a larger supercell, of 128 atoms whose images lie 17.4 Å apart, and corrected them likewise. That changed their energies by −0.01 eV at +2, +0.13 eV at +1 and +0.21 eV at 0. DD-RSH-CAM wasn't run in that cell, and its energies at those charges are given the same changes.", "As the Fermi level rises through the gap, the defect's charge goes from +2 to +1, then 0. (+2/+1) is shallow: no deeper state of its electron was found, and a hydrogen-like model with a calculated band mass of 0.17 free-electron masses binds it by under 0.01 eV. (+1/0) is shallow: no deeper state of its electron was found, and a hydrogen-like model with a calculated band mass of 0.17 free-electron masses binds it by under 0.01 eV. No negative state was found to be stable in the gap.", "Counting from the valence-band top, the study from r²SCAN+rVV10's energies, in HSE06's gap of 0.7 eV, has (+2/+1) shallow, under 0.01 eV from the conduction-band bottom by a hydrogen-like model; (+1/0) shallow, under 0.01 eV from the conduction-band bottom by a hydrogen-like model.", "At a charge of +2, it has 4 Se at 2.86 to 2.96 Å and 4 Pb at 3.10 to 3.20 Å.", "At a charge of 0 it can rearrange, but the best such structure that was found misses being stable by 0.52 eV where it comes nearest: it has 3 Se at 2.84 to 2.91 Å and 4 Pb at 3.00 to 3.34 Å, and one Pb atom has moved 1.4 Å away from it.", "The defect's own relaxation in DD-RSH-CAM gained 0.01 eV at +2, 0.01 eV at +1 and 0.02 eV at 0.", "No run was made at a negative charge, since the search stops where PBEsol shows no level of the defect's own for more electrons, so such a state isn't ruled out.", "The remaining notes are on the crystal's structure and ground state.", "An estimate puts this formula's other structure higher. It rests on a stored DFT result in our DFT code's r²SCAN+rVV10."]}, "run_times": {"this_property": ["Our DFT code, r²SCAN DFPT permittivity and Born charges with their ground state (2 atoms, 9×9×9 k-mesh, 9×9×9 k-mesh for the density and further k-points of its own for the field's response): 11 s on 4 vCPUs (AMD EPYC).", "Our DFT code, RPA@r²SCAN dielectric matrix at one q-point with its ground state (2 atoms, 2×2×2 k-mesh, 519 empty bands, 150 eV screening cutoff): 3 s on 4 vCPUs (AMD EPYC).", "Our DFT code, DD-RSH-CAM single point (2 atoms, 6×6×6 k-mesh): 7 s on 16 vCPUs (AMD EPYC).", "Our DFT code, r²SCAN single point, 2 runs (2 atoms): 3 s (6×6×6 k-mesh) and 5 s (9×9×9 k-mesh) on 4 vCPUs.", "Our DFT code, r²SCAN single point with band energies, 3 runs (2 atoms, 7×7×7 k-mesh): from 3 s (bands at 3 k-points) to 5 s (bands at 4 k-points) on 4 vCPUs, summing to 13 s.", "Our DFT code, HSE06 single point (2 atoms, 6×6×6 k-mesh): 5 s on 16 vCPUs (AMD EPYC).", "Our DFT code, r²SCAN DFPT Γ-point phonons, permittivity and Born charges with their ground state (2 atoms, 9×9×9 k-mesh, 9×9×9 k-mesh for the density and further k-points of its own for the field's response): 30 s on 4 vCPUs (Intel Xeon).", "Our DFT code, r²SCAN DFPT Γ-point phonons with their ground state (2 atoms, 14×14×14 k-mesh): 6 s on 16 vCPUs (AMD EPYC).", "pydefect, finite-size charge corrections, 10 runs: 1 to 3 s each on 4 vCPUs, summing to 20 s.", "Its runs, timed or not, include those on the perfect crystal, and the semilocal search for the defect's structures."]}}